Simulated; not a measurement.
{"formula": "InTaO4", "space_group": "P2/c", "property": "point defect", "of": {"defect": "N on O's site", "site": ["O", "4g", 0.2856, 0.397, 0.0633]}, "method": {"name": "HSE06 supercell at one k-point, with the atoms held where r²SCAN left them after a search in PBEsol, and corrected for its size", "program": "VASP 6.6.1, with our DFT code for the band gap and the permittivities, and pydefect 0.10.1 for the correction", "known_error": "Only two deep acceptors' levels were checked, which were 0.06 and 0.13 eV deeper than measured."}, "notes": ["Only the nearest neighbours are listed, so longer bonds may be left out.", "In such a compound of Ta, HSE06's gap may be too wide as well as too narrow, and the levels' depths err with it.", "The remaining notes are on the crystal's structure and ground state.", "In a wide-gap oxide of Ti, V, Nb, Ta, Mo or W, the gap in r²SCAN is typically 0 to 15% below the measured edge of absorption, by our tests."], "caution": "Some of these results are doubtful; see the notes after them.", "structure": {"cell": {"a": 4.842, "b": 5.799, "c": 5.168, "beta": 91.31}, "sites": [["In", "2e", 0, 0.1771, 0.25], ["Ta", "2f", 0.5, 0.6732, 0.25], ["O", "4g", 0.2404, 0.1202, 0.5993], ["O", "4g", 0.2856, 0.397, 0.0633]], "relaxed_in": "r²SCAN", "starting_structure": "a measured one from the Crystallography Open Database"}, "values": {"host_band_gap_eV": 5.3, "stable_charges": null, "transition_levels": [{"charges": "+3/+2", "above_valence_band_eV": 1.05, "below_conduction_band_eV": 4.25}, {"charges": "+2/0", "above_valence_band_eV": null, "below_conduction_band_eV": null}, {"charges": "0/-1", "above_valence_band_eV": 2.21, "below_conduction_band_eV": 3.09}]}, "ground_state": {"method": "r²SCAN", "program": "our DFT code", "energy_above_hull_meV_per_atom": 0, "magnetic_order": "none"}, "notes_on_the_results": {"notes": ["Charges from +3 to −1 were calculated, in a supercell of 96 atoms whose images lie 11.3 Å apart. There, at one mean-value k-point, away from Γ, VASP relaxed 16 defect structures with PBEsol, and then, with r²SCAN, the best at each charge that the defect held. A relaxation stops, often at its first step in the second functional, once it is predicted to gain under 4 meV more in the first or 8 meV in the second, and that gain is counted. One that runs out of steps may have up to 50 meV left. The size correction (after Kumagai and Oba) uses a static permittivity of 15 to 21 by axis. Of two sites it is on the one that is lowest at a charge of −1, by 0.16 eV in PBEsol. Its other charges were started only there, and on another site its levels may differ.", "VASP then ran HSE06 on five of the defect's structures and on the perfect cell, with the atoms held. Those are the states that were stable in r²SCAN or might become so, and the hybrid hasn't tested any other charge. The valence-band top is the perfect cell's highest level, moved by r²SCAN's step from its k-point to the true top, and the gap of 5.3 eV is HSE06's by our DFT code. These values leave out spin–orbit coupling, which hardly changes the ground state's gap.", "The study in r²SCAN has these doubts. The closed shell at a charge of +1 came out unstable beside a stable open one, from whose structure it wasn't started. So a lower form or spin of it may have been missed, and its energy and levels aren't settled. The hybrid ran only on its structures, so a level beside a charge of +1 isn't settled here either.", "As the Fermi level rises through the gap, the defect's charge seems to go from +3 to +2, then 0, then −1. (+3/+2) lies 1.05 eV above the valence-band top and 4.25 eV below the conduction-band bottom. (+2/0) isn't settled, and came out 1.71 eV above the valence-band top and 3.59 eV below the conduction-band bottom. It takes more than one electron at once (negative U), and there the charge +1 lies 0.49 eV higher. (0/−1) lies 2.21 eV above the valence-band top and 3.09 eV below the conduction-band bottom.", "Counting from the valence-band top, the study from r²SCAN's energies, in the same gap, has (+3/+2) at 1.05 eV; (+2/0) at 1.62 eV; (0/−1) at 2.25 eV. Not all of that study's levels are settled.", "At a charge of −1, it has 2 Ta at 1.94 to 2.03 Å and 1 In at 2.09 Å, where O had 2 Ta at 1.99 to 2.13 Å and 1 In at 2.13 Å. At a charge of 0, with one unpaired electron and 73% of the atoms' spin on one N, it has 2 Ta at 2.06 to 2.15 Å and 1 In at 2.12 Å, where O had 2 Ta at 1.99 to 2.13 Å and 1 In at 2.13 Å. At a charge of +2, with one unpaired electron and 63% of the atoms' spin on one N, it has 1 O at 1.37 Å and 1 In at 2.17 Å, where O had 2 Ta at 1.99 to 2.13 Å and 1 In at 2.13 Å, and lies 0.8 Å off the site, and one O atom has moved 1.0 Å towards the defect's site. At a charge of +3, it has 1 O at 1.27 Å and 1 In at 2.24 Å, where O had 2 Ta at 1.99 to 2.13 Å and 1 In at 2.13 Å, and lies 0.8 Å off the site, and one O atom has moved 1.1 Å towards the defect's site.", "At a charge of +3, HSE06 leaves a force of 2.5 eV/Å, net of any in the perfect cell, on an atom, so that state might gain up to some tenths of an eV by relaxing."]}, "run_times": {"this_property": ["Our DFT code, r²SCAN single point (12 atoms, 72 k-points): 6 s on 4 vCPUs (AMD EPYC 9R45).", "Our DFT code, HSE06 single point with band energies (12 atoms, 36 k-points, bands at 8 k-points): 49 s on 16 vCPUs (AMD EPYC).", "Our DFT code, r²SCAN single point with band energies (12 atoms, 128 k-points, bands at 4 k-points): 11 s on 4 vCPUs (AMD EPYC).", "Our DFT code, r²SCAN DFPT Γ-point phonons, permittivity and Born charges with their ground state (12 atoms, 72 k-points, further k-points of its own for the field's response): 18 s on 16 vCPUs (AMD EPYC).", "pydefect, finite-size charge corrections, 21 runs: 2 to 3 s each on 4 vCPUs (AMD EPYC), summing to 49 s.", "Its runs, timed or not, include those on the perfect crystal, and the semilocal search for the defect's structures."]}}